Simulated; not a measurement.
{"formula": "LaBiO4", "space_group": "C2/c", "property": "point defect", "of": {"defect": "Zr on La's site"}, "method": {"name": "HSE06 supercell at one k-point, with the atoms held where r²SCAN left them after a search in PBEsol, and corrected for its size", "program": "VASP 6.6.1, with our DFT code for the band gap and the permittivities, and pydefect 0.10.1 for the correction", "known_error": "Twenty donors' levels were 0.13 eV from measured ones on average, but the eight deeper than 0.1 eV were 0.3 off and the worst 1.2."}, "notes": ["Charges from +1 to −1 were calculated, in a supercell of 60 atoms whose images lie 10.5 Å apart. There, at one mean-value k-point, away from Γ, VASP relaxed eleven defect structures with PBEsol, and then, with r²SCAN, the best at each charge that the defect held. A relaxation stops, often at its first step in the second functional, once it is predicted to gain under 4 meV more in the first or 8 meV in the second, and that gain is counted. One that runs out of steps may have up to 50 meV left. The size correction (after Kumagai and Oba) uses a static permittivity of 14 to 22 by axis.", "Where Zr has a partly filled d or f shell, its levels are less sure, since its structures and spins come from semilocal functionals, and a hybrid too can misplace such a shell.", "Each charge's spin was chosen at a k-point that splits degenerate levels, and in PBEsol unless another came close there, so a higher one may be the true one. Only the nearest neighbours are listed, so longer bonds may be left out.", "In such a compound of Bi, HSE06's gap may be too wide as well as too narrow, and the levels' depths err with it.", "The remaining notes are on the crystal's structure and ground state.", "The gap in r²SCAN is typically 20 to 30% too narrow, by our tests."], "caution": "Some of these results are doubtful; see the notes after them.", "values": {"host_band_gap_eV": 2.45, "stable_charges": null, "transition_levels": [{"charges": "+1/-1", "above_valence_band_eV": null, "below_conduction_band_eV": null}]}, "structure": {"cell": {"a": 7.433, "b": 11.575, "c": 5.333, "beta": 128.98}, "sites": [["La", "4e", 0, 0.139, 0.25], ["Bi", "4e", 0, 0.5952, 0.25], ["O", "8f", 0.159, 0.2882, 0.6624], ["O", "8f", 0.2306, 0.4706, 0.2215]], "relaxed_in": "r²SCAN", "starting_structure": "a calculated one from the Open Quantum Materials Database"}, "ground_state": {"method": "r²SCAN", "program": "our DFT code", "energy_above_hull_meV_per_atom": 18, "magnetic_order": "none"}, "notes_on_the_results": {"notes": ["VASP then ran HSE06 on two of the defect's structures and on the perfect cell, with the atoms held. Those are the states that were stable in r²SCAN or might become so, with any other spin that lay lowest in PBEsol but that neither of the two could hold, and the hybrid hasn't tested any other charge. The valence-band top is the perfect cell's highest level, moved by r²SCAN's step from its k-point to the true top, and the gap of 2.5 eV is HSE06's by our DFT code. These values leave out spin–orbit coupling, which widens the ground state's gap by 0.03 eV.", "As the Fermi level rises through the gap, the defect's charge seems to go from +1 to −1. (+1/−1) isn't settled: at a charge of 0, the search for a trapped electron found only one that has at most a quarter of its orbital on any one atom, and whose depth this method can't give. Such a carrier can still be a small polaron that one atom shares with its neighbours. By r²SCAN or r²SCAN+rVV10, with the self-interaction taken out, most that we examined had over two thirds of their orbital on seven atoms. Whatever that state's energy, the charges +1 and −1 cross 2.05 eV above the valence-band top and 0.40 eV below the conduction-band bottom, so the donor level is at least that deep. The charge of −1 may not be stable at all, since the state at a charge of 0 may lie lower.", "Counting from the valence-band top, the study from r²SCAN's energies, in the same gap, has (+1/−1) unsettled at 2.11 eV. Not all of that study's levels are settled.", "At a charge of +1, it has 8 O at 2.14 to 2.70 Å, where La had 8 O at 2.42 to 2.73 Å. At a charge of −1, it has 8 O at 1.96 to 2.79 Å, where La had 8 O at 2.42 to 2.73 Å.", "The remaining notes are on the crystal's structure and ground state.", "The crystal lies 18 meV per atom above another structure of this formula, one from our own calculations in space group P2_1/c."]}, "run_times": {"this_property": ["Our DFT code, r²SCAN single point (12 atoms, 48 k-points): 10 s on 4 vCPUs (AMD EPYC).", "Our DFT code, HSE06 single point with band energies (12 atoms, 90 k-points, bands at 1 k-point): 98 s on 16 vCPUs (AMD EPYC).", "Our DFT code, r²SCAN single point with band energies (12 atoms, 128 k-points, bands at 4 k-points): 13 s on 4 vCPUs (AMD EPYC).", "Our DFT code, r²SCAN DFPT Γ-point phonons, permittivity and Born charges with their ground state (12 atoms, 90 k-points, further k-points of its own for the field's response): 91 s on 16 vCPUs (AMD EPYC).", "pydefect, finite-size charge corrections, 20 runs: 2 to 4 s each on 4 vCPUs, summing to 52 s.", "Its runs, timed or not, include those on the perfect crystal, and the semilocal search for the defect's structures."]}}